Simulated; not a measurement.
{"formula": "SrAg2Au", "space_group": "R3m", "property": "relaxed structure and formation energy", "method": {"name": "r²SCAN", "program": "dft", "known_error": "On alloys and other crystals with few anions or none in our tests, it missed measured formation enthalpies by 0.05 eV per atom and volumes by 1.5% on average. Its competing phases and elements may have used any of our builds. Put on one zero, their energies agreed within 0.13 meV per atom in nine of ten, but about one magnetic run in fifty ended in another state."}, "notes": ["A learned potential took the relaxation's first steps, and DFT finished it. No distortion of lower symmetry was looked for, except any that an order of spins or orbitals brings, so the crystal may be unstable against one.", "The values with spin–orbit coupling rest on a further run, with no atom moved. All the others leave it out.", "The hull is built from a list of measured and predicted phases of these elements, in the same method. Most of those were relaxed by a learned potential and then loosely by DFT, which in a few left the potential's cell as it was.", "In our tests the cohesive energies of 22 transition metals missed by 0.4 eV per atom on average, and a compound carries its elements' errors in proportion.", "The states at the Fermi level are averaged over about 0.1 eV.", "A label such as Ag1 counts that element's sites, in the structure's order.", "The formation energy is relative to fcc Sr (ferromagnetic in r²SCAN, unlike the real metal; the moments lower that metal by about 8 meV per Sr atom), fcc Ag and fcc Au.", "Our list of phases has no other structure of this formula, so none was compared."], "structure": {"cell": {"a": 4.704, "c": 15.396}, "sites": [["Sr", "3a", 0, 0, 0], ["Ag", "3a", 0, 0, 0.2048], ["Ag", "3a", 0, 0, 0.501], ["Au", "3a", 0, 0, 0.7915]], "relaxed_in": "r²SCAN", "before_relaxation": {"source": "a calculated one from the Alexandria database", "space_group": "R3m", "cell": {"a": 4.777, "c": 15.261}, "sites": [["Sr", "3a", 0, 0, 0], ["Ag", "3a", 0, 0, 0.2072], ["Ag", "3a", 0, 0, 0.4996], ["Au", "3a", 0, 0, 0.7899]]}}, "values": {"formation_energy_eV_per_atom": -0.362, "energy_above_hull_meV_per_atom": 71, "cohesive_energy_eV_per_atom": 3.1, "band_gap_eV": 0.0, "states_at_fermi_level_per_eV_per_atom": 0.31, "unenhanced_sommerfeld_coefficient_mJ_per_K2_per_mol_of_atoms": 0.74, "density_g_per_cm3": 8.45, "volume_Å3_per_atom": 24.59, "magnetic_order": "none", "formation_energy_with_spin_orbit_eV_per_atom": -0.358, "band_gap_with_spin_orbit_eV": 0.0, "states_at_fermi_level_with_spin_orbit_per_eV_per_atom": 0.32, "dimensions_of_bonding": 3, "is_polar": true, "nearest_neighbours_Å": {"Ag–Ag": 2.78, "Ag–Au": 2.79, "Sr–Ag": 3.15}, "neighbours": {"Sr": "10 Ag at 3.15 to 3.75 Å and 4 Au (1 at 3.21 and 3 at 3.33 Å)", "Ag1": "3 Ag at 2.78 Å, 3 Au at 2.98 Å and 4 Sr (1 at 3.15 and 3 at 3.36 Å)", "Ag2": "3 Ag at 2.78 Å, 3 Au at 2.79 Å and 6 Sr (3 at 3.73 and 3 at 3.75 Å) [distorted icosahedron]", "Au": "6 Ag (3 at 2.79 and 3 at 2.98 Å) and 4 Sr (1 at 3.21 and 3 at 3.33 Å)"}, "lowest_mixture_of_other_formulas": [{"formula": "SrAg5", "space_group": "P6/mmm", "share_of_atoms": 0.5, "formation_energy_eV_per_atom": -0.181, "structure_is_from": "the Materials Project"}, {"formula": "Sr4Ag3Au5", "space_group": "Pm", "share_of_atoms": 0.333, "formation_energy_eV_per_atom": -0.631, "structure_is_by_analogy": true}, {"formula": "SrAu2", "space_group": "Imma", "share_of_atoms": 0.167, "formation_energy_eV_per_atom": -0.793, "structure_is_from": "the Materials Project"}], "energy_above_that_mixture_meV_per_atom": 71}, "notes_on_the_results": {"notes": ["No lower state came from starting with parallel spins."]}, "run_times": {"relaxation_and_ground_state": ["The learned potential PET-MAD, first guess at the structure, which DFT may not use (4 atoms): 6 s on 4 vCPUs (AMD EPYC).", "r²SCAN single point, 4 runs (4 atoms): from 4 s (432 k-points, light settings) to 21 s (432 k-points, spin-polarised, light settings) on 4 vCPUs, summing to 43 s.", "r²SCAN relaxation (4 atoms, 432 k-points, 4 steps): 14 s on 4 vCPUs (Intel Xeon).", "r²SCAN relaxation (4 atoms, 2,646 k-points, 5 steps): 24 s on 16 vCPUs (Intel Xeon).", "r²SCAN single point with band energies (4 atoms, 675 k-points, bands at 278 k-points): 36 s on 4 vCPUs (Intel Xeon).", "r²SCAN single point with density of states (4 atoms, 1,600 k-points): 13 s on 4 vCPUs (AMD EPYC).", "r²SCAN+SOC single point with density of states (4 atoms, 1,600 k-points): 39 s on 16 vCPUs (Intel Xeon).", "Together these used 24 vCPU-minutes."]}}